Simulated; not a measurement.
{"formula": "LiTlTeSe3", "space_group": "Cmcm", "property": "plasma frequency and Fermi velocity", "method": {"name": "r²SCAN+rVV10", "program": "The DFT code and BoltzTraP2 26.3.1", "known_error": "In our tests on 28 metals, its plasma frequencies missed the measured ones by 13% in the median and were mostly too high, most of all in the magnets Fe and FeSn, at 1.7 and 2.6 times the measured."}, "notes": ["BoltzTraP2 interpolated the bands from 875 irreducible k-points. The sums over the Fermi surface are at 300 K, without spin–orbit coupling. The plasma frequency is Drude's, unscreened. All electrons are taken to have one mean free path λ, which isn't calculated. Correlations that make electrons heavier are left out."], "structure": {"cell": {"a": 4.047, "b": 13.437, "c": 11.024}, "sites": [["Li", "4c", 0, 0.4302, 0.25], ["Tl", "4c", 0, 0.7258, 0.25], ["Te", "4a", 0, 0, 0], ["Se", "4c", 0, 0.042, 0.25], ["Se", "8f", 0, 0.3576, 0.0358]], "relaxed_in": "r²SCAN+rVV10", "starting_structure": "a calculated one from the Alexandria database"}, "values": {"plasma_frequency_eV": 2.28, "rms_fermi_velocity_1e5_m_per_s": 6.04, "resistivity_times_mean_free_path_1e-16_ohm_m2": 69.7, "lowest_plasma_frequency_eV": 0.97, "highest_plasma_frequency_eV": 3.55, "resistivity_times_mean_free_path_along_best_axis_1e-16_ohm_m2": 36.9, "resistivity_times_mean_free_path_along_worst_axis_1e-16_ohm_m2": 185}, "ground_state": {"method": "r²SCAN+rVV10", "program": "dft", "energy_above_hull_meV_per_atom": 29, "magnetic_order": "none"}, "notes_on_the_results": {"notes": ["The plasma frequency is 3.55 eV along c, 1.43 along a and 0.97 along b, with a root mean square of 2.28. On their own k-mesh, these sums have 0.14 states per eV and atom at the Fermi level.", "The resistivity times λ is 36.9 × 10⁻¹⁶ Ω m² along c, 95.1 along a and 185 along b, with a harmonic mean of 69.7."]}, "run_times": {"this_property": ["r²SCAN+rVV10 single point with band energies, 7 runs (12 atoms, 180 k-points): from 13 s (bands at 66 k-points) to 48 s (bands at 320 k-points) on 16 vCPUs (Intel Xeon), summing to 4.0 min.", "BoltzTraP2, band interpolation and Boltzmann transport, 4 runs (12 atoms, 4 bands): from 2 s (66 irreducible k-points) to 5 s (875 irreducible k-points) on 4 vCPUs (AMD EPYC), summing to 12 s.", "Together these used 64 vCPU-minutes."]}}